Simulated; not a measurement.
{"title": "H₂O breaking the last Si–Si back bond of (*Si)SiF₃, on Si(100)-(2×1), with one H on each dimer atom (after 2 HF)", "sort": "cleavage of the last back bond", "process": "chemical etching, by neutral molecules or atoms in a vacuum, with no ions, light or solvent", "equation": "(*Si)SiF₃ + H₂O(g) → *SiH + SiF₃(OH)(g)", "notation": "A star marks an atom that is bound to the rest of the solid, a dot a dangling bond, and (g) one molecule or atom in the gas.", "surface": "Si(100)-(2×1), with one H on each dimer atom. On the reacting Si atom, F took the place of H. The surface had already been through (*Si)₂(*SiH)SiF + HF(g) → (*Si)₂SiF₂ + *SiH₂. Then came (*Si)₂SiF₂ + HF(g) → (*Si)SiF₃ + *SiH. Each earlier step gave the lowest such product that a search found, whatever its barrier.", "molecules": ["H₂O, water"], "series": [{"series": "A molecule breaks one of a surface atom's bonds (the proton's relay: none; the surface: Si(100)-(2×1), with one H on each dimer atom; the site: 1; the bond: to *Si (a back bond); the atom's end groups: F₃; the atom's bonds to the solid: 1; the earlier steps: 2 × HF)", "what_changes": "the etchant", "here": "H₂O"}, {"series": "A molecule breaks one of a surface atom's bonds (the etchant: H₂O; the proton's relay: none; the atom's end groups: F₃; the atom's bonds to the solid: 1; the earlier steps: 2 × HF; the kind of bond: one to the solid)", "what_changes": "the surface and its site", "here": "Si(100)-(2×1), with one H on each dimer atom; site 1; (*Si)SiF₃; bond to *Si (a back bond)"}, {"series": "A molecule breaks one of a surface atom's bonds (the etchant: H₂O; the proton's relay: none; the surface: Si(100)-(2×1), with one H on each dimer atom; the site: 1; the atom's end groups at first: F; the kind of bond: one to the solid; the earlier steps' gas: HF)", "what_changes": "the number of earlier steps on that atom, and where an atom has unlike bonds the one that breaks", "here": "2, (*Si)SiF₃, bond to *Si (a back bond)"}], "method": {"slab": "The slab was cut from the bulk crystal, with 7 atomic layers and an H-capped back. The lowest 2 layers and their H are held. For this record DFT relaxed all but the 32 held atoms of the slab's 84 (Si₅₆H₂₅F₃), in a periodic cell of 10.87 by 10.87 Å at 90° (1.18 nm²) that is 27.5 Å high.", "dft": "Plane-wave PAW DFT, with a cutoff of 570 eV (around which the plane waves fade out), a 2×2 mesh of k-points shifted from Γ by 0.5 and 0.5 of a step, Gaussian smearing of 0.01 eV and a dipole correction. Each gas is one molecule in a box, at the same cutoff. Structures were converged on r²SCAN+rVV10's own forces, to 0.03 eV/Å unless a doubt says otherwise, by our optimiser, in which a learned potential only chooses the next point. Each energy is then a single point with a search for lower electronic states, magnetic ones included. The values in HSE06-D3(BJ), rev-vdW-DF2, RPBE and ωB97M-V are such single points on r²SCAN+rVV10's structures, and not those methods' own minima or saddles. RPBE has no dispersion term, so can put a state that dispersion binds, as it does a large adsorbed molecule, far too high. The values on a finer k-mesh are single points on the same structures.", "search": "Paths were searched with the potential PET-MAD (PET-MAD-S 1.6, learned from r²SCAN without spin), with D3(BJ) added. From 1 choice of reacting atoms it relaxed 105 poses with the bonds half made, tried to climb from 11 of them to saddles, and drove the bonds from 10 other starts, and found 16 paths, repeats included. 8 of the lowest paths were then tried in DFT. The record gives one that runs downhill from the gas if there is one, and otherwise the lowest, preferring those without side reactions. Each saddle has a negative curvature in DFT, and was followed down on both sides. A lower path, or another reaction altogether, may exist. Any barrier between the gas and the path's start wasn't searched for in DFT. Beside those counts, a second search from 33 new starts, with another learned potential, offered DFT two further paths. The lowest product was also sought by a second search, from new starts.", "clusters": "A value “on a cluster” is the slab's in ωB97M-V, plus the named method's less ωB97M-V's on H11F3OSi5, which is cut from each structure around the reacting atoms, with H on its 8 cut bonds. A gas is its own cluster. Those runs are the DFT code's, all-electron and scalar-relativistic, with the functionals in x2c-TZVPPall with added diffuse functions, and with no counterpoise correction. CCSD(T) is on restricted Hartree–Fock orbitals, with a frozen core and frozen natural orbitals, in x2c-TZVPPall, and MP2 adds the step to x2c-QZVPPall with diffuse functions, without extrapolating. Whatever the cluster leaves out, such as most of a molecule's binding by dispersion, stays the hybrid's. As a test of the cut, the change from r²SCAN+rVV10 to ωB97M-V in the barrier differs by 0.00 eV between cluster and slab, or 0% of that value.", "zero_point_terms": "They are harmonic, from the vibrations of 12 atoms at and around the reacting bonds, with all the others held.", "warnings": "The optimiser's points go through the program's interface for dynamics, which can warn of a trajectory's energy whenever the search jumps to an unrelated structure. A real change of electronic state at a given structure shows against its single point, and is then listed as a doubt."}, "known_errors": ["Where 17 saddles from the same search were set against experiments, mostly for small molecules on silicon and metals, r²SCAN+rVV10's energy from the gas was off by 0.38 eV on average (70% of their mean size), and too low in 16. Against seven measured activation energies of eliminations from silanes, halodisilanes and germanes in the gas, r²SCAN+rVV10 with zero-point terms was off by 0.18 eV on average (8%), and missed our mark on the changes between like reactions (0.28 eV off, or about 100% of their mean size). On those molecules ωB97M-V (7%) and CCSD(T) (5%) met our marks. The highest step of one atom's removal didn't predict the measured activation energies of eight whole etches of Si and SiO₂, and missed our mark. Three of those, all by halogens or their atoms, had a stage for which no path to a stable product was found, and the other five were off by 0.8 eV on average (about 80%).", "In a random 44 steps with a whole barrier, a harder search from another seed moved that by a mean 0.04 eV (3%), and lowered no highest saddle by over 0.05 eV, but in two it found only a barrier 0.3 or 0.5 eV (5 or 48%) higher. Of eight with a partial or stray path, it lowered one by 1.05 eV (75% of those barriers' mean). Of 11 with no barrier, it gave a saddle in one. ", "Energies are electronic ones, extrapolated to no smearing, with no zero-point, thermal or entropy terms and no spin–orbit coupling. They hold for this slab and coverage, and the slab's size wasn't varied for this case.", "A surface that earlier steps prepared may not be in its lowest form. ", "The earlier steps leave the group in a pit, where its neighbours' new atoms can press on it, and its leaving relieves that strain. "], "doubts": ["This is the flat monohydride, whereas a wafer that was last cleaned in HF is rougher and richer in H."], "reacting_bonds": {"mechanism_searched": "The reacting Si atom gains OH, and the Si atom from which it parts gains H.", "site_and_mechanism": "directly", "bonds_to_form": ["Si49–O85", "Si48–H86"], "bonds_to_break": ["O85–H86", "Si49–Si48"]}, "outcome": "One saddle was found on the path.", "values": [{"quantity": "barrier", "definition": "The energy of the saddle less that of the path's start.", "eV": {"r²SCAN+rVV10": 1.47, "CCSD(T) on a cluster": 1.72, "HSE06-D3(BJ)": 1.53, "rev-vdW-DF2": 1.49, "RPBE": 1.65, "ωB97M-V": 1.63, "r²SCAN+rVV10 on a finer k-mesh": 1.47}, "agreement": "The slab's 4 methods with dispersion span 0.16 eV, or 11% of r²SCAN+rVV10's value.", "zero_point_term_to_add_eV": {"r²SCAN+rVV10": -0.09}}, {"quantity": "saddle's energy from the gas", "definition": "The energy of the saddle less that of the reactants apart. It's negative where the saddle lies below the gas's level.", "eV": {"r²SCAN+rVV10": 1.21, "CCSD(T) on a cluster": 1.45, "HSE06-D3(BJ)": 1.31, "rev-vdW-DF2": 1.28, "RPBE": 1.72, "ωB97M-V": 1.36, "r²SCAN+rVV10 on a finer k-mesh": 1.21}, "agreement": "The slab's 4 methods with dispersion agree on the sign, and span 0.15 eV, or 12% of r²SCAN+rVV10's value. RPBE, without dispersion, has the same sign as r²SCAN+rVV10.", "zero_point_term_to_add_eV": {"r²SCAN+rVV10": -0.02}}, {"quantity": "reverse barrier", "definition": "The energy of the saddle less that of the path's end.", "eV": {"r²SCAN+rVV10": 2.71, "CCSD(T) on a cluster": 2.99, "HSE06-D3(BJ)": 2.67, "rev-vdW-DF2": 2.64, "RPBE": 2.96, "ωB97M-V": 2.87, "r²SCAN+rVV10 on a finer k-mesh": 2.71}, "agreement": "The slab's 4 methods with dispersion span 0.23 eV, or 8% of r²SCAN+rVV10's value.", "zero_point_term_to_add_eV": {"r²SCAN+rVV10": -0.04}}, {"quantity": "largest rise", "definition": "Each method's own largest rise from one state to a later one, between the reactants and the products, among the states that it calculated. In r²SCAN+rVV10 it's from the path's start to the saddle.", "eV": {"r²SCAN+rVV10": 1.47, "CCSD(T) on a cluster": 1.72, "HSE06-D3(BJ)": 1.53, "rev-vdW-DF2": 1.49, "RPBE": 1.72, "ωB97M-V": 1.63, "r²SCAN+rVV10 on a finer k-mesh": 1.47}, "agreement": "The slab's 4 methods with dispersion span 0.16 eV, or 11% of r²SCAN+rVV10's value.", "zero_point_term_to_add_eV": {"r²SCAN+rVV10": -0.09}}, {"quantity": "adsorption energy", "definition": "The energy of the path's start less that of the reactants apart. It's negative where the gas binds, before it reacts. Only places near the reacting sites were searched.", "eV": {"r²SCAN+rVV10": -0.26, "CCSD(T) on a cluster": -0.27, "HSE06-D3(BJ)": -0.22, "rev-vdW-DF2": -0.22, "RPBE": 0.06, "ωB97M-V": -0.27, "r²SCAN+rVV10 on a finer k-mesh": -0.26}, "agreement": "The slab's 4 methods with dispersion agree on the sign, and span 0.05 eV, or 19% of r²SCAN+rVV10's value. RPBE, without dispersion, has the opposite sign to r²SCAN+rVV10.", "zero_point_term_to_add_eV": {"r²SCAN+rVV10": 0.06}}, {"quantity": "reaction energy", "definition": "The energy of the products apart less that of the reactants apart. It's negative where the step releases energy. The surface after was relaxed from this path's end, and may not be in its lowest form.", "eV": {"r²SCAN+rVV10": -1.13, "CCSD(T) on a cluster": -1.17, "HSE06-D3(BJ)": -0.96, "rev-vdW-DF2": -1.03, "RPBE": -1.45, "ωB97M-V": -1.12, "r²SCAN+rVV10 on a finer k-mesh": -1.13}, "agreement": "The slab's 4 methods with dispersion agree on the sign, and span 0.17 eV, or 15% of r²SCAN+rVV10's value. RPBE, without dispersion, has the same sign as r²SCAN+rVV10.", "zero_point_term_to_add_eV": {"r²SCAN+rVV10": -0.01}}, {"quantity": "reaction energy before anything leaves", "definition": "The energy of the path's end less that of the reactants apart.", "eV": {"r²SCAN+rVV10": -1.51, "CCSD(T) on a cluster": -1.54, "HSE06-D3(BJ)": -1.36, "rev-vdW-DF2": -1.36, "RPBE": -1.24, "ωB97M-V": -1.51, "r²SCAN+rVV10 on a finer k-mesh": -1.51}, "agreement": "The slab's 4 methods with dispersion agree on the sign, and span 0.15 eV, or 10% of r²SCAN+rVV10's value. RPBE, without dispersion, has the same sign as r²SCAN+rVV10.", "zero_point_term_to_add_eV": {"r²SCAN+rVV10": 0.01}}, {"quantity": "desorption energy of what leaves", "definition": "The energy of the products apart less that of the path's end. It includes the surface's relaxation afterwards, and no barrier to it was searched for.", "eV": {"r²SCAN+rVV10": 0.37, "CCSD(T) on a cluster": 0.36, "HSE06-D3(BJ)": 0.4, "rev-vdW-DF2": 0.32, "RPBE": -0.21, "ωB97M-V": 0.39, "r²SCAN+rVV10 on a finer k-mesh": 0.37}, "agreement": "The slab's 4 methods with dispersion agree on the sign, and span 0.08 eV, or 22% of r²SCAN+rVV10's value. RPBE, without dispersion, has the opposite sign to r²SCAN+rVV10.", "zero_point_term_to_add_eV": {"r²SCAN+rVV10": -0.02}}], "rate_constants": {"about": "log₁₀ of rates in s⁻¹ over one saddle at one site, by harmonic transition-state theory. Each takes its method's energies, and r²SCAN+rVV10's quantum vibrations of the atoms that the zero-point terms cover, with those under 50 cm⁻¹ raised to that. The spread is that of the methods with dispersion. It isn't the whole error, since tunnelling, other paths, anharmonic motion and the other atoms' entropy are left out. None is given where a barrier is too low for the theory, or from a molecule that the method binds by under 3kT. They haven't been checked against measurements, and aren't rates of growth or etching.", "tables": [{"of": "From the gas over the saddle. It's for a free site and an ideal gas at 1 Torr, and holds while adsorbed molecules mostly desorb again. None is given where they would mostly fill the site.", "rates": [{"celsius": 25, "log10_per_second": {"r²SCAN+rVV10": -17.4, "CCSD(T) on a cluster": -21.5, "HSE06-D3(BJ)": -19.2, "rev-vdW-DF2": -18.6, "RPBE": -26.1, "ωB97M-V": -20.0}, "spread_in_decades": 4.1}, {"celsius": 250, "log10_per_second": {"r²SCAN+rVV10": -9.0, "CCSD(T) on a cluster": -11.3, "HSE06-D3(BJ)": -10.0, "rev-vdW-DF2": -9.7, "RPBE": -13.9, "ωB97M-V": -10.5}, "spread_in_decades": 2.3}, {"celsius": 600, "log10_per_second": {"r²SCAN+rVV10": -4.4, "CCSD(T) on a cluster": -5.8, "HSE06-D3(BJ)": -4.9, "rev-vdW-DF2": -4.8, "RPBE": -7.3, "ωB97M-V": -5.2}, "spread_in_decades": 1.4}]}, {"of": "From the path's start over the saddle. The molecule can desorb instead, so this doesn't rank gases by how readily they react.", "rates": [{"celsius": 25, "log10_per_second": {"r²SCAN+rVV10": -11.5, "CCSD(T) on a cluster": -15.7, "HSE06-D3(BJ)": -12.5, "rev-vdW-DF2": -11.9, "RPBE": null, "ωB97M-V": -14.2}, "spread_in_decades": 4.2}, {"celsius": 250, "log10_per_second": {"r²SCAN+rVV10": -1.7, "CCSD(T) on a cluster": -4.1, "HSE06-D3(BJ)": -2.3, "rev-vdW-DF2": -1.9, "RPBE": null, "ωB97M-V": -3.2}, "spread_in_decades": 2.4}]}, {"of": "Backwards from the path's end over the saddle. The molecule can desorb instead, so this doesn't rank gases by how readily they react.", "rates": [{"celsius": 25, "log10_per_second": {"r²SCAN+rVV10": -33.3, "CCSD(T) on a cluster": -37.9, "HSE06-D3(BJ)": -32.6, "rev-vdW-DF2": -32.0, "RPBE": null, "ωB97M-V": -36.0}, "spread_in_decades": 5.9}, {"celsius": 250, "log10_per_second": {"r²SCAN+rVV10": -13.8, "CCSD(T) on a cluster": -16.4, "HSE06-D3(BJ)": -13.4, "rev-vdW-DF2": -13.1, "RPBE": null, "ωB97M-V": -15.3}, "spread_in_decades": 3.3}, {"celsius": 600, "log10_per_second": {"r²SCAN+rVV10": -3.4, "CCSD(T) on a cluster": -5.0, "HSE06-D3(BJ)": -3.2, "rev-vdW-DF2": -3.0, "RPBE": null, "ωB97M-V": -4.4}, "spread_in_decades": 2.0}]}]}, "notes": ["A separate search over sites and conformers found no product of this equation alone that lies more than 0.05 eV below this path's.", "HSE06-D3(BJ)'s values are less sure, since the program warned of the saddle (dispersion reference change)."], "states": {"about": "All of these are r²SCAN+rVV10's, unless a key names another method. An atom's number is its place in the cell, and a bonded neighbour is any atom within about 1.3 times the sum of the covalent radii, which at a saddle can be a mere contact. Energies count from the surface before the step, with any arriving gas far away. An imaginary wavenumber is from DFT's curvature along a direction that the optimiser's model gave, so its size is a lower limit. Stiff vibrations are the harmonic ones above 1300 cm⁻¹, of the atoms around the reacting bonds alone. Bader's charges are left out where their basins were doubtful, and on a slab with covalent bonds between like atoms, where their signs can mislead. Löwdin's are on another scale, and are too positive by the electrons that their orbitals miss, as their mean shows. A slab's gap and edges are those of the whole thin slab at its k-points, surface states and underside included, so they aren't the material's own. Those points omit Γ, so they can overstate even the slab's gap, and serve only to compare states. Where a molecule has no bound empty level, its LUMO is a state of its box. The dipole is the whole cell's, and is positive where its positive end is on top.", "in_order": [{"state": "the surface before the step", "is": "a minimum", "lengths_Å": {"Si49–Si48": 2.33}, "stiff_vibrations_per_cm": [2175], "bonded_neighbours_Å": {"Si48": "Si49 2.33, Si56 2.36, Si33 2.37, Si36 2.38", "Si49": "F81 1.58, F80 1.59, F83 1.59, Si48 2.33"}, "loewdin_charges_e": {"Si48": -0.08, "Si49": 1.66, "mean of all atoms": 0.04}, "gap_eV": {"r²SCAN+rVV10": 1.81, "HSE06-D3(BJ)": 2.25}, "band_edges_from_the_vacuum_eV": {"r²SCAN+rVV10": {"highest_filled": -5.55, "lowest_empty": -3.74}, "HSE06-D3(BJ)": {"highest_filled": -5.82, "lowest_empty": -3.57}}, "dipole_e_Å": -0.16}, {"state": "the arriving gas", "is": "a molecule of H₂O", "lengths_Å": {"O85–H86": 0.96}, "stiff_vibrations_per_cm": [1643, 3811, 3912], "bonded_neighbours_Å": {"O85": "H86 0.96, H87 0.96", "H86": "O85 0.96"}, "loewdin_charges_e": {"O85": -0.73, "H86": 0.43, "mean of all atoms": 0.04}, "homo_lumo_gap_eV": {"r²SCAN+rVV10": 7.22, "HSE06-D3(BJ)": 7.97}}, {"state": "the path's start", "is": "a minimum", "energy_eV": -0.26, "lengths_Å": {"Si49–O85": 4.15, "Si48–H86": 6.29, "O85–H86": 0.96, "Si49–Si48": 2.33}, "stiff_vibrations_per_cm": [1640, 2172, 3767, 3875], "bonded_neighbours_Å": {"Si48": "Si49 2.33, Si56 2.36, Si33 2.37, Si36 2.38", "Si49": "F80 1.59, F83 1.59, F81 1.59, Si48 2.33", "O85": "H86 0.96, H87 0.96", "H86": "O85 0.96"}, "loewdin_charges_e": {"Si48": -0.07, "Si49": 1.64, "O85": -0.72, "H86": 0.42, "mean of all atoms": 0.04}, "gap_eV": {"r²SCAN+rVV10": 1.81, "HSE06-D3(BJ)": 2.25}, "dipole_e_Å": 0.02}, {"state": "the saddle", "is": "a saddle", "energy_eV": 1.21, "lengths_Å": {"Si49–O85": 1.75, "Si48–H86": 2.05, "O85–H86": 1.08, "Si49–Si48": 2.9}, "angles_deg": {"H86–O85–Si49": 94, "Si48–Si49–O85": 74, "O85–H86–Si48": 138, "Si49–Si48–H86": 47}, "imaginary_wavenumber_per_cm": 673, "stiff_vibrations_per_cm": [2086, 2145, 3536], "bonded_neighbours_Å": {"Si48": "Si56 2.35, Si33 2.38, Si36 2.38, Si49 2.90", "Si49": "F83 1.57, F80 1.57, F81 1.59, O85 1.75, Si48 2.90", "O85": "H87 0.98, H86 1.08, Si49 1.75", "H86": "O85 1.08"}, "loewdin_charges_e": {"Si48": -0.25, "Si49": 1.94, "O85": -0.6, "H86": 0.34, "mean of all atoms": 0.04}, "gap_eV": {"r²SCAN+rVV10": 1.71, "HSE06-D3(BJ)": 2.14}, "dipole_e_Å": 0.19}, {"state": "the path's end", "is": "a minimum", "energy_eV": -1.51, "lengths_Å": {"Si49–O85": 1.6, "Si48–H86": 1.49, "O85–H86": 2.91, "Si49–Si48": 4.1}, "stiff_vibrations_per_cm": [2176, 2194, 3776], "bonded_neighbours_Å": {"Si48": "H86 1.49, Si56 2.34, Si36 2.35, Si33 2.37", "Si49": "F81 1.56, F83 1.57, F80 1.58, O85 1.60", "O85": "H87 0.96, Si49 1.60", "H86": "Si48 1.49"}, "loewdin_charges_e": {"Si48": 0.14, "Si49": 2.07, "O85": -0.75, "H86": -0.09, "mean of all atoms": 0.04}, "gap_eV": {"r²SCAN+rVV10": 1.83, "HSE06-D3(BJ)": 2.27}, "dipole_e_Å": -0.18}, {"state": "the surface after the step", "is": "a minimum", "lengths_Å": {"Si48–H86": 1.48}, "stiff_vibrations_per_cm": [2161, 2203], "bonded_neighbours_Å": {"Si48": "H86 1.48, Si56 2.34, Si36 2.35, Si33 2.37", "H86": "Si48 1.48"}, "loewdin_charges_e": {"Si48": 0.13, "H86": -0.06, "mean of all atoms": 0.04}, "gap_eV": {"r²SCAN+rVV10": 1.83, "HSE06-D3(BJ)": 2.27}, "band_edges_from_the_vacuum_eV": {"r²SCAN+rVV10": {"highest_filled": -5.27, "lowest_empty": -3.44}, "HSE06-D3(BJ)": {"highest_filled": -5.52, "lowest_empty": -3.25}}, "dipole_e_Å": 0.03}, {"state": "the leaving gas", "is": "a molecule of SiHOF₃", "lengths_Å": {"Si49–O85": 1.6}, "stiff_vibrations_per_cm": [3902], "bonded_neighbours_Å": {"Si49": "F80 1.56, F83 1.57, F81 1.57, O85 1.60", "O85": "H87 0.96, Si49 1.60"}, "loewdin_charges_e": {"Si49": 2.1, "O85": -0.77, "mean of all atoms": 0.06}, "homo_lumo_gap_eV": {"r²SCAN+rVV10": 8.54, "HSE06-D3(BJ)": 9.33}}]}, "structures": {"about": "Positions in Å of the reacting groups and the atoms that hold them, with the vacuum along +z. The minima and saddles are r²SCAN+rVV10's. The slab is periodic in its plane, so two bonded atoms may be printed a cell apart.", "the path's start": "Si33 -0.07 5.43 12.46; Si36 2.78 2.81 12.36; Si48 1.28 3.99 13.77; Si49 1.53 5.26 15.71; Si56 0.44 2.11 14.93; F80 0.10 5.21 16.39; F81 2.53 4.70 16.82; F83 1.83 6.82 15.66; O85 5.36 5.49 17.32; H86 5.43 6.21 17.94; H87 4.43 5.24 17.33", "the saddle": "Si33 -0.02 5.42 12.50; Si36 2.72 2.82 12.38; Si48 1.33 4.04 13.88; Si49 1.36 5.50 16.39; Si56 0.42 2.13 14.90; F80 -0.16 5.13 16.33; F81 1.51 5.92 17.91; F83 1.76 6.84 15.66; O85 2.62 4.30 16.51; H86 2.65 4.11 15.45; H87 3.44 4.40 17.04", "the path's end": "Si33 -0.03 5.43 12.47; Si36 2.74 2.74 12.28; Si48 1.32 3.94 13.71; Si49 1.42 5.76 17.38; Si56 0.46 2.16 14.95; F80 0.18 5.50 16.44; F81 0.86 6.12 18.79; F83 2.19 7.01 16.80; O85 2.37 4.48 17.54; H86 2.17 4.72 14.65; H87 2.96 4.21 16.83"}, "run_times": ["r²SCAN+rVV10 relaxation, with the learned potential PET-MAD choosing the steps, 14 runs (80 to 87 atoms): 23 to 123 s each on 16 vCPUs (AMD EPYC, Intel Xeon).", "r²SCAN+rVV10 single point, with a search for lower electronic states, 18 runs (80 to 87 atoms): 44 to 206 s each on 16 vCPUs (AMD EPYC, Intel Xeon).", "search for the lowest product with the learned potential PET-MAD and D3(BJ), 3 runs (82 to 87 atoms): 119 to 248 s each on 16 vCPUs (AMD EPYC, Intel Xeon).", "r²SCAN+rVV10 relaxation of a molecule in the DFT code, with the learned potential PET-MAD choosing the steps, 4 runs (2 to 6 atoms): 11 to 35 s each on 8 vCPUs (AMD EPYC).", "r²SCAN+rVV10 single point of a molecule in the DFT code, with a search for lower electronic states, 6 runs (2 to 6 atoms): 12 to 35 s each on 8 vCPUs (AMD EPYC).", "relaxations with the learned potential PET-MAD and D3(BJ) (84 atoms): 257 s on 8 vCPUs (AMD EPYC).", "search for the step's paths with the learned potential PET-MAD and D3(BJ) (87 atoms): 1,627 s on 16 vCPUs (Intel Xeon).", "starts for a second search with the learned potential PET-MAD and D3(BJ) (87 atoms): 164 s on 8 vCPUs (Intel Xeon).", "searches for saddles and their ends with a learned potential, and not DFT (87 atoms): 65 s on one shared H100.", "single points on a second search's paths with the learned potential PET-MAD and D3(BJ) (87 atoms): 94 s on 4 vCPUs (AMD EPYC).", "r²SCAN+rVV10 search for saddles and their ends in the DFT code, with the learned potential PET-MAD choosing the steps (87 atoms): 1,776 s on 16 vCPUs (Intel Xeon).", "first guesses at the step's saddles with the learned potential PET-MAD and D3(BJ) (87 atoms): 250 s on 16 vCPUs (AMD EPYC).", "relaxations with a learned potential, and not DFT (81 atoms): 14 s on one shared H100.", "checks of the proposed structures with the learned potential PET-MAD and D3(BJ) (87 atoms): 33 s on 8 vCPUs (AMD EPYC).", "rev-vdW-DF2 single point of a molecule in the DFT code, with a search for lower electronic states, 2 runs (3 to 6 atoms): 13 to 20 s each on 8 vCPUs (AMD EPYC).", "RPBE single point of a molecule in the DFT code, with a search for lower electronic states, 2 runs (3 to 6 atoms): 6 to 13 s each on 8 vCPUs (AMD EPYC).", "HSE06-D3(BJ) single point of a molecule in the DFT code, with a search for lower electronic states, 2 runs (3 to 6 atoms): 12 to 23 s each on 8 vCPUs (AMD EPYC).", "ωB97M-V single point of a molecule in the DFT code, with a search for lower electronic states, 2 runs (3 to 6 atoms): 32 to 62 s each on 8 vCPUs (AMD EPYC).", "rev-vdW-DF2 single point, with a search for lower electronic states (84 atoms): 37 s on 16 vCPUs (AMD EPYC).", "RPBE single point, with a search for lower electronic states (84 atoms): 29 s on 16 vCPUs (AMD EPYC).", "HSE06-D3(BJ) single point, with a search for lower electronic states (84 atoms): 16 s on one H200.", "ωB97M-V single point, with a search for lower electronic states (84 atoms): 43 s on one H200.", "rev-vdW-DF2 single points on 4 structures in the DFT code, with a search for lower electronic states (87 atoms): 163 s on 16 vCPUs (AMD EPYC).", "RPBE single points on 4 structures in the DFT code, with a search for lower electronic states (87 atoms): 194 s on 16 vCPUs (Intel Xeon).", "HSE06-D3(BJ) single points on 4 structures in the DFT code, with a search for lower electronic states (87 atoms): 67 s on one H200.", "ωB97M-V single points on 4 structures in the DFT code, with a search for lower electronic states (87 atoms): 157 s on one H200.", "r²SCAN+rVV10 single points on 4 structures in the DFT code, with a search for lower electronic states (87 atoms): 742 s on 16 vCPUs (AMD EPYC).", "r²SCAN+rVV10 force constants by finite differences in the DFT code, 5 runs (81 to 87 atoms): 307 to 633 s each on 16 vCPUs (AMD EPYC).", "r²SCAN+rVV10 force constants by finite differences in the DFT code, 2 runs (3 to 6 atoms): 34 to 153 s each on 8 vCPUs (AMD EPYC).", "single points of a molecule or a capped cluster in HSE06-D3(BJ), ωB97M-V, r²SCAN+rVV10, in a triple-zeta basis, in the DFT code, 7 runs (3 to 20 atoms): 4 to 20 s each on 8 vCPUs (AMD EPYC).", "CCSD(T) of a molecule or a capped cluster in a triple-zeta basis, with MP2 in a quadruple-zeta one, in the DFT code, 4 runs (17 to 20 atoms): 48 to 159 s each on 16 vCPUs (AMD EPYC).", "CCSD(T) of a molecule or a capped cluster in a triple-zeta basis, with MP2 in a quadruple-zeta one, in the DFT code, 3 runs (3 to 14 atoms): 4 to 40 s each on 8 vCPUs (AMD EPYC)."]}